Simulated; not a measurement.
{"formula": "Gd2Zr2O5Se2", "space_group": "I4/mmm", "property": "electric field gradients and quadrupole couplings", "method": {"name": "r²SCAN", "program": "dft", "known_error": "In our tests on 74 crystals, none a known magnet or with a U, 83 quadrupole couplings lay typically 10% from the measured ones, but small ones can be far off, and in four salts with nearly degenerate d orbitals Fe's Mössbauer splittings were mostly 1.6 to 3 times too large."}, "notes": ["The gradients are for atoms at rest. Vzz is the tensor's principal value of largest size. A coupling is the size of eQVzz/h, for the isotope's tabulated quadrupole moment Q (Stone, IAEA, INDC(NDS)-0833, 2021). A site's number counts its element's sites in the structure's order.", "Spin–orbit coupling is left out, which can move the gradients at and beside Gd. In our tests it moved some heavy elements' by next to nothing, and Bi's in Bi₂Se₃ by over half.", "The gradient at Gd is less sure than the known error says: in our tests on three metals, Gd's was 0.4 to 1.6 times the measured one.", "The gradients are those of the magnetic state, whose order, uneven filling of the orbitals or slight distortion can give a site a gradient or an asymmetry that the structure's symmetry forbids. Where it makes a site's atoms differ, the largest is given. An NQR line leaves out the hyperfine field of that order, which would split it.", "The remaining notes are on the crystal's structure and ground state.", "The gap in r²SCAN is typically 20 to 30% too narrow, by our tests.", "r²SCAN can choose the wrong magnetic order, or give one to a crystal that really has none."], "structure": {"cell": {"a": 3.983, "c": 24.544}, "sites": [["Gd", "4e", 0, 0, 0.3335], ["Zr", "4e", 0, 0, 0.0797], ["O", "2a", 0, 0, 0], ["O", "8g", 0, 0.5, 0.1034], ["Se", "4e", 0, 0, 0.2064]], "relaxed_in": "r²SCAN", "starting_structure": "a calculated one from the Alexandria database"}, "values": {"sites": {"Gd": {"Vzz_1e21_V_per_m2": 5.83, "asymmetry": 0.0, "isotope": "155Gd", "quadrupole_coupling_size_MHz": 179, "highest_NQR_line_MHz": 89.6}, "Zr": {"Vzz_1e21_V_per_m2": 5.09, "asymmetry": 0.0, "isotope": "91Zr", "quadrupole_coupling_size_MHz": 21.7, "highest_NQR_line_MHz": 6.5}, "O1": {"Vzz_1e21_V_per_m2": 0.029, "asymmetry": 0.01, "Vzz_axis": "along c (towards a neighbouring Zr)", "isotope": "17O", "quadrupole_coupling_size_MHz": 0.018, "highest_NQR_line_MHz": 0.005}, "O2": {"Vzz_1e21_V_per_m2": -0.61, "asymmetry": 0.49, "Vzz_axis": "along c", "isotope": "17O", "quadrupole_coupling_size_MHz": 0.378, "highest_NQR_line_MHz": 0.109}, "Se": {"Vzz_1e21_V_per_m2": 0.24, "asymmetry": 0.05}}}, "ground_state": {"method": "r²SCAN", "program": "dft", "energy_above_hull_meV_per_atom": 25, "magnetic_order": "antiferromagnetic"}, "notes_on_the_results": {"notes": ["By Löwdin's projections, O1's p orbital along the axis of Vzz holds 1.59 electrons, and the two across it 1.69 each on average; O2's p orbital along the axis of Vzz holds 1.70 electrons, and the two across it 1.65 each on average. These counts move charge from anions to cations, so they compare only between sites with like neighbours, and to about 0.03 electron. In our tests an imbalance of under 0.2 electron followed the gradient poorly."]}, "run_times": {"this_property": ["r²SCAN single point with electric field gradients (22 atoms, 100 k-points, spin-polarised): 86 s on 16 vCPUs (Intel Xeon).", "r²SCAN single point (22 atoms, 100 k-points, spin-polarised): 2.5 min on 16 vCPUs (Intel Xeon).", "Together these used 63 vCPU-minutes."]}}